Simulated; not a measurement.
{"material": "amorphous Fe₇₄Si₁₄Zr₁₂", "nominal_atomic_percent": {"Fe": 74.0, "Si": 14.0, "Zr": 12.0}, "how_its_cells_were_made": "The learned potential PET-OMat-S 1.0 cooled 4 melts of about 100 atoms (starting temperature 1900 K) at 21 K/ps, with its pressure corrected to DFT's, to 45% of their starting temperature, and then to 300 K in a few ps. VASP, in r²SCAN at one k-point, with collinear spin from a ferromagnetic start, then relaxed each glass's atoms and volume at 0 K. So fast a quench leaves more disorder than a real glass has, and the composition may really crystallise or unmix.", "cell": "Number 3 of 4. One cell's values scatter about the glass's.", "atoms_in_the_cell": {"Fe": 74, "Si": 14, "Zr": 12}, "structure": {"method": "A learned potential's quench, relaxed in r²SCAN by VASP.", "cubic_cell_side_angstrom": 10.962, "positions_angstrom": {"Fe": [[7.39, 0.53, 1.18], [6.2, 1.35, 8.21], [4.64, 2.78, 6.47], [10.33, 10.53, 5.98], [10.59, 1.5, 7.99], [10.5, 6.38, 8.48], [4.61, 10.77, 9.9], [1.36, 8.93, 5.22], [5.52, 6.88, 0.38], [10.5, 8.47, 7.19], [3.87, 0.48, 6.97], [3.58, 1.83, 0.39], [4.32, 4.65, 4.47], [2.06, 3.44, 9.66], [6.23, 5.22, 2.43], [3.69, 8.88, 6.36], [4.07, 4.4, 8.24], [0.96, 7.26, 3.58], [6.19, 3.21, 4.19], [9.56, 10.21, 8.63], [9.36, 0.52, 2.97], [6.18, 7.61, 7.0], [9.84, 6.68, 0.1], [4.16, 2.18, 9.01], [3.67, 3.29, 2.69], [9.6, 1.62, 0.94], [10.21, 5.35, 4.02], [2.54, 2.41, 4.77], [8.45, 2.91, 7.84], [2.21, 2.53, 7.44], [6.96, 0.87, 3.52], [8.24, 0.54, 7.24], [4.66, 1.48, 4.22], [3.18, 9.38, 8.69], [10.72, 3.93, 7.97], [8.13, 9.18, 6.82], [5.79, 6.03, 8.99], [0.52, 3.84, 5.73], [7.67, 7.29, 1.39], [0.96, 5.68, 10.45], [9.26, 4.84, 6.18], [8.19, 2.8, 2.58], [2.05, 4.06, 1.07], [0.81, 7.98, 1.25], [2.14, 0.83, 9.2], [1.43, 10.36, 7.25], [9.78, 7.96, 4.94], [0.8, 0.28, 4.09], [2.4, 10.59, 0.27], [8.83, 5.06, 1.87], [5.27, 8.4, 9.34], [7.49, 3.18, 0.35], [6.42, 1.18, 5.87], [1.72, 5.25, 8.04], [5.18, 6.87, 4.79], [5.78, 9.96, 7.55], [6.4, 3.62, 9.03], [7.61, 7.0, 4.0], [5.92, 1.6, 10.65], [2.07, 9.51, 2.53], [10.85, 0.57, 10.1], [1.77, 4.85, 3.9], [0.4, 10.94, 1.57], [7.18, 10.46, 9.49], [3.83, 8.66, 0.53], [8.34, 5.19, 8.58], [10.55, 9.4, 3.27], [0.43, 6.3, 6.03], [8.46, 1.42, 9.75], [2.41, 1.17, 2.49], [9.69, 7.33, 2.53], [4.02, 6.55, 7.13], [7.66, 9.39, 2.76], [3.67, 8.48, 3.8]], "Si": [[0.72, 1.52, 5.96], [5.78, 2.39, 1.97], [1.81, 7.74, 7.47], [7.45, 5.48, 10.82], [3.09, 10.68, 4.55], [2.8, 4.44, 6.15], [5.65, 7.87, 2.6], [8.0, 4.64, 4.11], [8.62, 6.91, 6.8], [2.79, 6.76, 5.05], [8.37, 10.47, 4.86], [0.37, 5.57, 1.85], [6.43, 9.21, 0.43], [1.22, 1.9, 0.44]], "Zr": [[7.96, 7.85, 9.33], [3.15, 6.72, 9.82], [9.05, 2.27, 5.24], [10.13, 3.82, 10.52], [4.72, 10.69, 2.05], [3.27, 6.34, 2.2], [0.66, 8.82, 9.75], [4.73, 4.25, 0.11], [9.26, 9.61, 0.61], [6.46, 4.88, 6.46], [5.83, 9.57, 4.86], [0.24, 2.85, 2.87]]}}, "density": {"method": "The volume that VASP's r²SCAN gave after the learned potential's quench.", "known_error": "Against 31 measured amorphous metals it was 3% high on average, and its root-mean-square error in a change was 9%.", "g_per_cm3": 7.08}}